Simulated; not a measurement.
{"fragment": "Al(CH3)2Cl", "formula": "AlC2H6Cl", "covered_by": "F*, 21 in the cell, or 15.1 a nm²", "face": "Al₃Ta(110)", "about": "Part of a network of reactions for the thermal atomic layer deposition of Al3Ta on itself. The slab was cut from the crystal at rev-vdW-DF2's lattice (a = 3.846, c = 8.550 Å), and is 8.1 Å thick, with its lowest 57% of atoms held and Al outermost. In rev-vdW-DF2 it had the lowest surface energy of 23 endings of 9 low-index faces that aren't polar, each in its smallest cell, at chemical potentials midway between those of the film's equilibria with its two neighbouring solids. In rev-vdW-DF2's tests of this slab with Cl, CO and an adatom, a finer k-mesh than the energies' moved an energy of adsorption by up to 0.01 eV (0.7%), a wider cell (where the site was the same) by 0.01 eV (0.6%), and more held layers by 0.04 eV (2.3%), where the percentages are of those energies' mean size.", "method": "Plane-wave PAW DFT in our DFT code. rev-vdW-DF2 made the structures and vibrations, from starts that learned potentials proposed, and r²SCAN+rVV10, optB88-vdW and RPBE are single points on those structures. optB88-vdW is close kin to rev-vdW-DF2, so their agreement shows little. RPBE has no dispersion, so it binds large fragments too weakly, to the slab and to each other. A star marks what is adsorbed. Energies are electronic, with no zero-point energy unless they say so. PET-MAD ran with D3 dispersion. The slab is Al66Ta18, with its lowest 48 atoms held, in a cell of 1.40 nm² by 27.5 Å, with a dipole correction. Its k-mesh is 2×2 shifted for structures and 3×3 for energies, which are extrapolated from a Gaussian smearing of 0.2 eV. Each energy had a search for lower electronic states. rev-vdW-DF2's also tested for a magnet, and the other methods have spin only where it found one. In a bond or a structure the slab's atoms are marked (s) and the layer's (l), and z is from the slab's highest atom under the layer alone. Atoms count as bonded within 1.22 times the sum of their covalent radii plus 0.1 Å, and hollows of different stacking aren't told apart. Wavenumbers are with the slab held still, so by the reduced mass the stretch of a bond to one of its atoms is too low, by up to about half where that atom is much the lighter. The layer is held still too, so the stretch of a heavy atom's bond to one of its light atoms can be several times too low. The layer's copies are spectators, and whatever the equation names is added to them. Every structure has that same count, which stay whole on the slab but are arranged anew, and its energy is taken against the layer alone, as its own search arranged it, which needn't be the lowest way. What is added can squeeze the spectators into the rest of a small cell, which can cost more than on a wide face at this coverage. Only a metal atom that is added, bare or in a complex, may bond to spectators, and not if one of its ligands is their like. Any other bond to one counts as another species, and so as another step. Whether such a layer would form, or last at a process's temperature, isn't tested here.", "the_layer_alone_in_rev-vdW-DF2": {"copies_by_their_bonds": {"F to 2 Al": 15, "F to 1 Al and 1 Ta": 3, "F to 1 Al": 2, "F to 2 Al and 1 Ta": 1}, "copies_under_a_slab_atom": 1, "it_rebuilds_the_face": "It moves atoms of the slab by up to about 1.6 Å."}, "known_errors": ["Against 9 binding energies of H, O and small molecules on Ru, Rh and Ir, derived from measurements, the mean absolute error was 0.33 eV (29% of the mean size) in rev-vdW-DF2, 0.49 (43%) in r²SCAN+rVV10, 0.33 (29%) in optB88-vdW and 0.29 (25%) in RPBE. In rev-vdW-DF2, all of them were too strong. RPBE's error is mostly that of NH₃ and two alkanes, which it binds too weakly or not at all. In rev-vdW-DF2, 7 differences between them of over 0.2 eV (0.61 on average) were 25% off, and 100% had the right sign. So rev-vdW-DF2 missed our pass mark (0.2 eV and 25%, with differences under 50% off and 85% right in sign). Trends between faces are barely tested. No measured case had a halogen, a precursor or a large ligand, or was on Mo or a compound.", "In all 26 whole reactions that were checked against tabulated enthalpies (of metal halides, carbonyls and RuO₄), all four methods put the way from the gaseous precursor to the film too far uphill, by a mean 1.6 to 1.9 eV a molecule (47% to 57% of the mean size). Their spread doesn't show this error, and how it's shared among the steps is unknown.", "That check is of clean faces. Among spectators only two values were checked, water's binding among O on Ru and CO's barrier to burning among O on Rh (with 0.44 of a layer, against the measured 0.5), and the mean absolute error was 0.18 eV (20% of the mean size) in rev-vdW-DF2, 0.33 (37%) in r²SCAN+rVV10, 0.18 (21%) in optB88-vdW and 0.27 (30%) in RPBE. These are too few for a pass.", "A lower arrangement may exist. A fragment that is no step's reactant has seldom had such a start.", "Of 161 random states and tops on covered faces, a search twice as long from another seed found one lower by over 0.1 eV for 29 (18%), by 1.12 eV at most, and only a higher one for 25. It found one for 1 of the 2 that had none.", "In 14 random cases with no spin in the narrower cells, VASP's r²SCAN+rVV10 gave the saddles' heights over their two ends within 0.008 eV of this program's on average (1.0% of their mean size), and 0.04 eV at worst."], "search": "The learned potential PET-MAD relaxed 112 starts, and then 96 changes to the lowest. The starts brought the free molecule down onto the layer or into a hole in it, or took its poses from the clean face, so a lower form may lie behind a barrier. Some were set aside, as one of the slab's atoms left its site (18 starts); it broke up (6 starts). Another learned potential relaxed the lowest again. DFT relaxed 6 of the proposed structures.", "reaction": "Al(CH3)2Cl(g) → Al(CH3)2Cl*", "its_energy_eV": {"covered": {"rev-vdW-DF2": -1.83, "r²SCAN+rVV10": -2.02, "optB88-vdW": -2.08, "RPBE": -1.01, "range": "1.07 eV, 62% of their mean size (0.25 eV without RPBE)", "signs": "agree"}, "clean": {"rev-vdW-DF2": -1.51, "r²SCAN+rVV10": -1.69, "optB88-vdW": -1.48, "RPBE": -0.62}}, "rise_from_the_clean_face_eV": {"rev-vdW-DF2": -0.31, "r²SCAN+rVV10": -0.33, "optB88-vdW": -0.6, "RPBE": -0.38, "range": "0.29 eV, 72% of their mean size (0.29 eV without RPBE)", "signs": "agree"}, "in_rev-vdW-DF2": {"bonded": "Cl to 1 Al; Al to a spectator's F", "bonded_on_the_clean_face": "Al to 3 Al and 1 Ta; C to 1 Al; Cl to 1 Al", "bonds_to_the_slab_Å": {"Cl10–Al(s)": [2.21]}, "own_bonds_Å": {"Al1–C2": 1.94, "Al1–C6": 1.94, "Al1–Cl10": 2.44}, "bader_charge_e": 0.11, "bader_charges_e": {"Al1": 2.33, "C2": -0.73, "C6": -0.74, "Cl10": -0.81}, "work_function_eV": {"the_layer_alone": 5.47, "with_it": 4.72}, "to_the_nearest_spectators_Å": ["Al1–F(l) 1.82", "Cl10–F(l) 2.94", "Cl10–F(l) 2.98"], "structure_Å": "Al1 0.00 0.00 3.07; C2 0.39 1.77 3.79; H3 0.69 1.73 4.85; H4 -0.51 2.41 3.74; H5 1.19 2.27 3.23; C6 -1.16 -1.40 3.75; H7 -1.18 -1.40 4.85; H8 -0.86 -2.41 3.42; H9 -2.19 -1.23 3.39; Cl10 2.22 -0.99 2.82; Al(s) 2.23 -2.16 0.95; F(l) -0.12 0.17 1.26; F(l) 3.94 -1.76 0.57; F(l) 0.51 -2.73 1.12"}, "notes": ["Al(CH3)2Cl* is bound differently on the clean face (Al to 3 Al and 1 Ta; C to 1 Al; Cl to 1 Al), so the two faces' values are of unlike states."], "doubts": ["Some of these results are doubtful; see the notes after them."], "notes_on_the_results": {"doubts": ["Al(CH3)2Cl*, with the layer, moves an atom of the slab by about 1.99 Å, so it doesn't simply lie on the face as that was cut."]}, "run_times": ["a search for a fragment's layers with the learned potential PET-MAD (114 atoms): 6,255 s on 16 vCPUs (AMD EPYC).", "anneals by molecular dynamics, and relaxations with a learned potential, and not DFT (105 atoms): 99 s on one shared H100.", "relaxations with a learned potential, and not DFT, 2 runs (105 to 115 atoms): 2 s each on one shared H100.", "rev-vdW-DF2 relaxation of a slab in our DFT code, 11 runs (105 to 115 atoms): 83 to 715 s each on 16 vCPUs (AMD EPYC, Intel Xeon).", "rev-vdW-DF2 single point on a slab in our DFT code, with a search for lower electronic states, 6 runs (105 to 115 atoms): 40 to 559 s each on 16 vCPUs (AMD EPYC, Intel Xeon).", "a search for a fragment's poses with the learned potential PET-MAD (94 atoms): 876 s on 16 vCPUs (AMD EPYC).", "a search for a fragment's poses among spectators with the learned potential PET-MAD (115 atoms): 1,548 s on 16 vCPUs (AMD EPYC).", "r²SCAN+rVV10 single point on a slab in our DFT code, with a search for lower electronic states, 3 runs (105 to 115 atoms): 141 to 292 s each on 16 vCPUs (AMD EPYC, Intel Xeon).", "optB88-vdW single point on a slab in our DFT code, with a search for lower electronic states, 3 runs (105 to 115 atoms): 98 to 173 s each on 16 vCPUs (Intel Xeon).", "RPBE single point on a slab in our DFT code, with a search for lower electronic states, 3 runs (105 to 115 atoms): 56 to 155 s each on 16 vCPUs (Intel Xeon).", "rev-vdW-DF2 force constants of an adsorbate by finite differences in our DFT code, 2 runs (115 atoms): 795 to 1,345 s each on 16 vCPUs (Intel Xeon)."]}